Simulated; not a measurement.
{"material": "amorphous In₅₄Sn₃₁Zr₁₅ oxide", "nominal_atomic_percent": {"In": 19.78, "O": 63.37, "Sn": 11.36, "Zr": 5.49}, "how_its_cells_were_made": "The learned potential PET-MAD-S 1.6 cooled 6 melts of about 101 atoms (starting temperature 3600 to 4100 K) at 79 to 250 K/ps, with its pressure corrected to DFT's, to 45% of their starting temperature, and then to 300 K in a few ps. VASP, in r²SCAN+rVV10 without spin, then relaxed each glass's atoms and volume at 0 K. Springs kept the hot anions from pairing. So fast a quench leaves more disorder than a real glass has, and the composition may really crystallise or unmix.", "cell": "Number 1 of 6. One cell's values scatter about the glass's.", "atoms_in_the_cell": {"In": 20, "O": 64, "Sn": 11, "Zr": 6}, "structure": {"method": "A learned potential's quench, last relaxed in r²SCAN+rVV10 by our DFT code.", "cubic_cell_side_angstrom": 10.962, "positions_angstrom": {"In": [[9.2, 8.24, 9.76], [9.02, 5.48, 7.64], [6.07, 5.29, 5.68], [4.66, 9.52, 5.61], [4.83, 0.31, 8.43], [5.37, 2.24, 0.08], [9.3, 1.73, 1.81], [9.11, 2.53, 5.72], [6.7, 10.23, 10.75], [4.74, 2.12, 5.63], [6.95, 6.88, 2.83], [1.06, 0.04, 10.18], [3.37, 4.17, 2.95], [4.72, 5.62, 0.09], [7.75, 4.85, 10.79], [10.76, 7.16, 4.41], [1.14, 3.97, 5.68], [6.37, 7.49, 8.12], [3.49, 3.71, 8.34], [7.98, 10.59, 7.1]], "O": [[2.1, 7.93, 10.38], [5.95, 4.01, 9.89], [10.4, 9.12, 3.77], [0.17, 1.6, 5.74], [10.64, 9.72, 9.23], [2.68, 2.67, 6.62], [2.8, 5.57, 4.66], [2.26, 10.18, 8.51], [5.04, 7.3, 9.78], [7.62, 8.74, 3.3], [1.99, 3.06, 4.01], [8.8, 1.55, 7.75], [3.82, 0.37, 6.39], [6.65, 1.13, 9.7], [3.18, 8.68, 1.96], [1.27, 10.17, 5.95], [2.16, 0.24, 0.95], [8.03, 8.77, 0.47], [5.33, 6.82, 4.09], [0.38, 4.22, 9.56], [4.95, 3.48, 1.71], [7.65, 3.81, 6.51], [8.29, 10.91, 2.16], [3.15, 8.25, 5.14], [5.04, 3.83, 4.4], [2.37, 7.61, 8.04], [7.56, 6.57, 6.6], [9.46, 4.8, 0.97], [9.3, 6.81, 2.83], [2.15, 3.22, 1.18], [1.99, 5.09, 7.39], [0.78, 7.31, 6.16], [1.4, 7.11, 3.07], [10.49, 5.05, 4.66], [10.49, 1.89, 10.9], [8.54, 3.77, 9.14], [0.92, 1.45, 8.55], [8.03, 6.47, 9.33], [10.74, 8.83, 0.86], [6.18, 1.47, 4.09], [5.22, 3.59, 7.19], [3.96, 1.96, 9.4], [10.59, 7.05, 8.56], [4.89, 9.17, 7.73], [10.87, 0.67, 3.04], [8.65, 2.84, 3.65], [3.19, 0.89, 3.32], [6.7, 9.74, 5.68], [3.12, 5.1, 9.83], [9.83, 9.61, 6.58], [3.54, 5.96, 1.84], [4.59, 10.08, 10.27], [6.52, 5.99, 1.05], [6.26, 1.15, 7.08], [7.54, 9.32, 8.78], [10.81, 3.26, 2.37], [5.11, 9.84, 3.51], [4.78, 6.4, 6.93], [10.36, 3.84, 7.09], [5.58, 0.45, 1.28], [7.49, 2.81, 1.21], [7.41, 4.99, 3.65], [0.87, 6.01, 0.39], [8.62, 0.48, 5.04]], "Sn": [[1.87, 0.86, 6.89], [9.21, 9.02, 2.13], [0.42, 4.03, 0.59], [3.48, 7.22, 3.43], [3.92, 10.57, 2.0], [9.4, 4.71, 3.02], [2.86, 6.64, 6.36], [3.64, 8.64, 9.27], [10.54, 10.75, 4.9], [7.01, 10.6, 3.86], [1.41, 7.77, 1.25]], "Zr": [[6.56, 3.15, 3.02], [10.22, 2.57, 8.85], [1.39, 6.09, 9.31], [1.55, 1.72, 2.52], [0.55, 8.89, 7.52], [6.87, 2.8, 8.21]]}}, "density": {"method": "The volume that VASP's r²SCAN+rVV10 gave after the learned potential's quench.", "known_error": "It was 4% from the measured density (root mean square) in 45 oxide glasses and dense films.", "g_per_cm3": 6.52}, "thermal_conductivity": {"method": "Calculated by the harmonic theory of Allen and Feldman, in r²SCAN+rVV10 without spin, by our plane-wave PAW DFT code. That relaxed the cell's atoms again at its volume, to 0.003 eV/Å, and found its force constants by perturbation theory, at 500 eV and Γ. They were interpolated to 4×4×4 wavevectors, with the long-ranged forces of the Born charges. A mode's diffusivity sums its couplings to the others by the heat flux, and we gave that sum's delta function a Gaussian's standard deviation of 1 meV, which is four spacings of the lower half of the modes. The modes have Bose–Einstein statistics, and the structure is frozen at every temperature. Anharmonicity, the long free paths of sound waves, any electrons' heat and a film's interfaces are left out.", "known_error": "It usually reads low, and it failed its check on films. For about 55 bulk oxide glasses at room temperature, it gave a median 0.8 of the measured value, and 0.65 to 1.1 for eight in ten. About a quarter of those were measured as diffusivities, which we multiplied by our own heat capacities. For 19 oxide and nitride films the median was 0.8 too, but that range was 0.5 to 1.6, and it predicted the changes between one laboratory's films no better than assuming none. In–Zn and In–Ga–Zn oxides read 0.45 to 0.75, and no oxide of Hf or Zr could be checked. Other temperatures are nearly unchecked, and the cold values can be much lower still, as Si₃N₄'s was at 100 K.", "at_300_k_w_per_m_k": 0.829, "along_x_y_and_z_at_300_k_w_per_m_k": [0.844, 0.83, 0.812], "by_temperature_w_per_m_k": {"100 K": 0.436, "150 K": 0.591, "200 K": 0.7, "250 K": 0.776, "300 K": 0.829, "400 K": 0.892, "500 K": 0.927, "600 K": 0.948}}, "dielectric_response": {"method": "Perturbation theory in r²SCAN+rVV10 by our DFT code, on a shifted 2×2×2 mesh, with the ions' part from the harmonic modes at Γ. One soft mode can dominate that part in a cell.", "known_error": "These weren't themselves checked against measurements. In 356 oxide cells both constants were a median 2% above those of a method in VASP, whose static constant erred by about 25% against measured oxides. That one was 1.6 to 1.8 times too high for five of nine films with much La or Zr, and only 0.4 to 0.6 of the four highest measured constants, those of Nb₂O₅, SrTa₂O₆, LaLuO₃ and a bismuth borate.", "electronic_dielectric_constant": 4.37, "static_dielectric_constant": 17.7, "mean_born_charges_e": {"In": 3.35, "O": -2.21, "Sn": 4.1, "Zr": 4.93}}, "notes_on_the_results": {"remarks": ["2 of the 6 melts showed Bragg peaks at first, and ended amorphous only when cooled again, faster."]}, "run_times": ["r²SCAN+rVV10 relaxation, perturbation theory with a field and Allen–Feldman sums in our DFT code (101 atoms): 690 s on 16 vCPUs (AMD EPYC)."]}